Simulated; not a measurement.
{"formula": "Sr3CaCu", "space_group": "Pm-3m", "property": "Bader charges", "method": {"name": "r²SCAN, with Bader's analysis of the density", "program": "our DFT code", "known_error": "In our tests on over 100 crystals, our DFT code's and VASP's mean charges of an element differed by 0.01 e in the median, and by about 0.3 e at most, in perchlorates, where our DFT code's match a calculation with all the electrons."}, "notes": ["A Bader charge is not an oxidation state: in a salt it's usually smaller, and in an alloy it also counts how the atoms share the space.", "Our own script averages the atoms' charges, and gives any maximum of the density on a bond between two like atoms of a non-metal or metalloid to those atoms.", "Electrons between the atoms, as in an electride, count as an atom's unless the density has a maximum there."], "caution": "The crystal's structure or ground state is in some doubt; see the notes after the results.", "structure": {"cell": {"a": 6.086}, "sites": [["Sr", "3c", 0, 0.5, 0.5], ["Ca", "1a", 0, 0, 0], ["Cu", "1b", 0.5, 0.5, 0.5]], "relaxed_in": "r²SCAN", "starting_structure": "a calculated one from the Alexandria database"}, "values": {"mean_charges_e": {"Sr": 1.04, "Ca": -0.87, "Cu": -2.26}, "mean_basin_volumes_Å3": {"Sr": 31.2, "Ca": 76.8, "Cu": 55.0}}, "ground_state": {"method": "r²SCAN", "program": "our DFT code", "energy_above_hull_meV_per_atom": 81, "magnetic_order": "ferromagnetic"}, "notes_on_the_results": {"notes": ["The remaining notes are on the crystal's structure and ground state.", "DFT often gives a metal weak moments that the real one lacks, so this one's may not be real."]}, "run_times": {"this_property": ["Our DFT code, r²SCAN single point with Bader charges, 2 runs (5 atoms, 500 k-points, spin-polarised): 47 to 54 s each on 4 vCPUs."]}}